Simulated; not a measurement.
{"subject": "Diffusion of Cu along the Σ9 (114)[1-10] symmetric tilt boundary of W (bcc)", "series": ["Solutes and the host's own atoms diffusing along the Σ9 (114)[1-10] symmetric tilt boundary of W (bcc), in which the moving element changes", "Diffusion of Cu along grain boundaries of W (bcc), in which the boundary changes", "Diffusion of Cu along the Σ9 (114)[1-10] symmetric tilt boundary of metals, in which the host changes"], "method": "Plane-wave PAW r²SCAN, at a cutoff of 450 eV, with no spin–orbit coupling, zero-point energy, tunnelling or entropy. The periodic cell has 136 sites and one defect, 9.0 Å from its images. Its size is fixed, as are the atoms at its second boundary, 13.0 Å away. The perfect crystal's cell has 128 sites, and meshes that are about as dense. A learned potential proposed the defect's forms and the hops between them, some of several atoms at once, within about 4.5 Å of the boundary. An optimiser of ours then relaxed on r²SCAN's forces the forms that might be lowest, and the forms and saddles of the lowest routes, aiming at 0.03 eV/Å, on 4 k-points and with a Gaussian smearing of 0.25 eV. Those runs had no spin. It passed by those of the host's hops that the potential, corrected by the case's DFT results, put about 0.3 eV or more under their route's top. Hops in which atoms pass from site to site in a ring round the cell were left out. Each relaxed hop was traced from end to end, in steps that move no atom by more than about 1 Å, so a short one may have no points but its ends and its top. No frequencies were calculated. Each energy is a single point on 24 k-points, with a search for lower electronic states, extrapolated from a smearing of 0.15 eV. There the program solves a few k-points and interpolates to the rest, and the search's trials take a coarser mesh. The other methods are such single points on r²SCAN's deciding structures, on 24 k-points, scaled to their own volume of W: PBEsol (360 eV, lengths × 0.9952) and RPBE (360 eV, lengths × 1.0091). Lengths, charges and moments are r²SCAN's. A route is a chain of hops that carries Cu on without end, at least partly along the named direction, and its migration barrier is its highest point over that defect's lowest form. A guest and its vacancy or extra atom travel together, within about half the cell's width, so routes on which they part are left out. Each activation energy counts from the lowest state in its own cell, so where the boundary binds the mover it can have a higher one than the crystal and still carry more. An activation energy adds the cost of forming that defect from the lowest state of Cu in the same cell, with the host's atoms taken from or given to the perfect crystal.", "known_errors": "In random cases without a gap, a second search, twice as hard and on another potential, changed the easiest direction's value by 0.03 eV on average (2% of the mean value), and by over 0.1 eV in 4 of 32, and the other direction's by 0.02 eV on average (1% of the mean value), and by over 0.1 eV in 3 of 32. In tests, mostly of metals' grain boundaries, a new search in a cell of about twice the area changed the easiest direction's value by 0.15 eV on average (8% of the mean value), and by over 0.1 eV in 7 of 12, and the other direction's by 0.13 eV on average (6% of the mean value), and by over 0.1 eV in 3 of 11. One ordered boundary or interface at 0 K isn't a real one, which is more disordered and has many routes.", "lab_check": "This sort missed its lab check, of activation energies in metals. Differences between guests in one metal were off by 0.41 eV, or 148% of their measured size. Differences between metals' self-diffusion were off by 0.50 eV, or 54% of their measured size. Most guests' measurements are of the triple product, which includes segregation, and were compared with the route's top over the guest in the perfect crystal. The median of three of our higher-energy boundaries stood for a polycrystal. Each was taken in its easiest direction, though a real polycrystal needs the harder ones too.", "clean_boundary": {"method": "r²SCAN", "crystal": "bcc", "sigma": 9, "disorientation_deg": 38.94, "energy_J_m2": 2.654, "excess_volume_A": 0.35, "work_of_separation_J_m2": 5.47, "roomiest_hole_radius_A": 2.22, "roomiest_hole_radius_in_the_bulk_A": 1.77, "repeat_in_coincidence_cells": 1, "found_by": "A search of 4,197 trials on interatomic potentials, ranked by the learned PET-MAD, varied the grains' slide, the boundary's number of atoms and its repeat, at the crystal's composition. r²SCAN relaxed the lowest candidates, and this is the lowest of those that ended soundly, or the simplest that ties with it."}, "in_the_perfect_crystal": [{"defect": "Cu on a site", "searched": {"PET-MAD": {"starts": 5, "forms": 1}, "r²SCAN": {"forms": 1}}, "forms": [{"form": "A", "Cu": {"neighbours_A": {"W": [2.75, 2.75, 2.75, 2.75, 2.75, 2.75, 2.75, 2.75, 3.13, 3.13, 3.13, 3.13, 3.13, 3.13]}, "next_atom_beyond_those_A": 4.48, "Voronoi_volume_A3": 15.8, "from_the_nearest_W_site_A": 0.0, "Bader_charge_e": -0.23}, "over_the_lowest_form_eV": {"r²SCAN": 0.0}}], "lowest_form_over_the_lowest_state_of_Cu_here_eV": {"r²SCAN": 0.0, "PBEsol": 0.0, "RPBE": 0.0}}, {"defect": "Cu in place of W, with one W vacancy", "searched": {"PET-MAD": {"starts": 25, "forms": 6, "paths": 17}, "r²SCAN": {"forms": 2, "paths": 2, "further_tops_looked_at": 4}}, "forms": [{"form": "A", "Cu": {"neighbours_A": {"W": [2.7, 2.7, 2.7, 2.78, 2.78, 2.78, 2.9, 3.02, 3.02, 3.02, 3.23, 3.24, 3.24]}, "next_atom_beyond_those_A": 4.31, "Voronoi_volume_A3": 17.5, "from_the_nearest_W_site_A": 0.16, "Bader_charge_e": -0.23}, "emptiest_W_site_before_it_was_emptied": {"neighbours_A": {"W": [2.74, 2.74, 2.74, 2.74, 2.74, 2.74, 2.74, 2.74, 3.17, 3.17, 3.17, 3.17, 3.17, 3.17]}, "next_atom_beyond_those_A": 4.48, "Voronoi_volume_A3": 15.9}, "nearest_atom_to_that_site_now_A": 2.58, "Cu_to_that_A": 2.58, "over_the_lowest_form_eV": {"r²SCAN": 0.0}}, {"form": "B", "Cu": {"neighbours_A": {"W": [2.71, 2.71, 2.71, 2.72, 2.76, 2.76, 2.76, 2.76, 3.12, 3.13, 3.13, 3.13, 3.17]}, "next_atom_beyond_those_A": 4.44, "Voronoi_volume_A3": 16.0, "from_the_nearest_W_site_A": 0.03, "Bader_charge_e": -0.34}, "emptiest_W_site_before_it_was_emptied": {"neighbours_A": {"W": [2.74, 2.74, 2.74, 2.74, 2.74, 2.74, 2.74, 2.74, 3.17, 3.17, 3.17, 3.17, 3.17, 3.17]}, "next_atom_beyond_those_A": 4.48, "Voronoi_volume_A3": 15.9}, "nearest_atom_to_that_site_now_A": 2.71, "Cu_to_that_A": 3.14, "over_the_lowest_form_eV": {"r²SCAN": 0.43}}], "lowest_form_over_the_lowest_state_of_Cu_here_eV": {"r²SCAN": 3.37, "PBEsol": 3.24, "RPBE": 3.01}, "main_hops": [{"hop": 1, "between_forms": ["A", "A"], "atoms_that_move_A": [["Cu", 2.42]], "Cu_at_the_top": {"neighbours_A": {"W": [2.63, 2.63, 2.63, 2.63, 2.63, 2.63]}, "next_atom_beyond_those_A": 3.4, "Voronoi_volume_A3": 19.1, "Bader_charge_e": -0.21}, "top_over_its_two_ends_eV": {"r²SCAN": [0.54, 0.54]}, "top_over_the_lowest_form_eV": {"r²SCAN": 0.54}}, {"hop": 2, "between_forms": ["A", "B"], "atoms_that_move_A": [["W", 2.65]], "W_at_the_top": {"neighbours_A": {"W": [2.62, 2.63, 2.72, 2.72, 2.72], "Cu": [2.64]}, "next_atom_beyond_those_A": 3.18, "Voronoi_volume_A3": 19.3, "Bader_charge_e": 0.15}, "top_over_its_two_ends_eV": {"r²SCAN": [1.93, 1.5]}, "top_over_the_lowest_form_eV": {"r²SCAN": 1.93}}], "lowest_route_in_any_direction": {"hops_in_a_repeat": 5, "repeat_A": 2.74, "highest_hop": 2, "migration_barrier_eV": {"r²SCAN": 1.93, "PBEsol": 1.77, "RPBE": 1.74}}}, {"defect": "Cu as an interstitial, or on a site beside an interstitial W atom", "not_calculated": "The learned potential put this defect's forms, and any routes that it found, over 1 eV above another's."}], "at_the_boundary": [{"defect": "Cu on a site", "searched": {"PET-MAD": {"starts": 28, "forms": 12}, "r²SCAN": {"forms": 1}}, "forms": [{"form": "A", "Cu": {"height_A": 0.05, "neighbours_A": {"W": [2.55, 2.58, 2.65, 2.65, 2.66, 2.66, 2.68, 2.89, 2.91, 3.0, 3.0]}, "next_atom_beyond_those_A": 4.25, "Voronoi_volume_A3": 14.7, "from_the_nearest_W_site_A": 0.05, "Bader_charge_e": -0.59}, "over_the_lowest_form_eV": {"r²SCAN": 0.0}}], "lowest_form_over_the_lowest_state_of_Cu_here_eV": {"r²SCAN": 0.0, "PBEsol": 0.0, "RPBE": 0.0}}, {"defect": "Cu in place of W, with one W vacancy", "searched": {"PET-MAD": {"starts": 282, "forms": 297, "paths": 747}, "r²SCAN": {"forms": 21, "paths": 8, "further_tops_looked_at": 32}}, "forms": [{"form": "A", "Cu": {"height_A": 0.07, "neighbours_A": {"W": [2.57, 2.58, 2.63, 2.64, 2.64, 2.65, 2.71, 2.86, 2.9, 2.95, 2.95]}, "next_atom_beyond_those_A": 4.26, "Voronoi_volume_A3": 14.6, "from_the_nearest_W_site_A": 0.06, "Bader_charge_e": -0.6}, "emptiest_W_site_before_it_was_emptied": {"height_A": 1.31, "neighbours_A": {"W": [2.68, 2.68, 2.69, 2.69, 2.69, 2.69, 2.76, 3.11, 3.17, 3.2, 3.2, 3.46, 3.46]}, "next_atom_beyond_those_A": 4.25, "Voronoi_volume_A3": 16.9}, "nearest_atom_to_that_site_now_A": 1.51, "Cu_to_that_A": 6.29, "host_atoms_well_off_their_sites": 1, "over_the_lowest_form_eV": {"r²SCAN": 0.0}}, {"form": "B", "Cu": {"height_A": 0.06, "neighbours_A": {"W": [2.53, 2.58, 2.62, 2.63, 2.65, 2.65, 2.68, 2.84, 2.85, 3.0, 3.01]}, "next_atom_beyond_those_A": 4.2, "Voronoi_volume_A3": 14.5, "from_the_nearest_W_site_A": 0.12, "Bader_charge_e": -0.58}, "emptiest_W_site_before_it_was_emptied": {"height_A": 0.05, "neighbours_A": {"W": [2.59, 2.63, 2.68, 2.69, 2.69, 2.69, 2.69, 2.98, 3.01, 3.08, 3.08]}, "next_atom_beyond_those_A": 4.28, "Voronoi_volume_A3": 15.6}, "nearest_atom_to_that_site_now_A": 2.24, "Cu_to_that_A": 5.15, "over_the_lowest_form_eV": {"r²SCAN": 0.22}}, {"form": "C", "Cu": {"height_A": 0.08, "neighbours_A": {"W": [2.57, 2.59, 2.59, 2.73, 2.73, 2.74, 2.76, 2.82, 2.97, 2.98, 3.06]}, "next_atom_beyond_those_A": 4.1, "Voronoi_volume_A3": 15.4, "from_the_nearest_W_site_A": 0.15, "Bader_charge_e": -0.52}, "emptiest_W_site_before_it_was_emptied": {"height_A": 1.31, "neighbours_A": {"W": [2.68, 2.68, 2.69, 2.69, 2.69, 2.69, 2.76, 3.11, 3.17, 3.2, 3.2, 3.46, 3.46]}, "next_atom_beyond_those_A": 4.25, "Voronoi_volume_A3": 16.9}, "nearest_atom_to_that_site_now_A": 1.55, "Cu_to_that_A": 4.25, "host_atoms_well_off_their_sites": 1, "over_the_lowest_form_eV": {"r²SCAN": 0.3}}, {"form": "D", "Cu": {"height_A": 1.45, "neighbours_A": {"W": [2.57, 2.58, 2.61, 2.68, 2.72, 2.75, 2.85, 2.9, 3.03, 3.12]}, "next_atom_beyond_those_A": 3.36, "Voronoi_volume_A3": 16.4, "from_the_nearest_W_site_A": 0.12, "Bader_charge_e": -0.45}, "emptiest_W_site_before_it_was_emptied": {"height_A": 0.05, "neighbours_A": {"W": [2.59, 2.63, 2.68, 2.69, 2.69, 2.69, 2.69, 2.98, 3.01, 3.08, 3.08]}, "next_atom_beyond_those_A": 4.28, "Voronoi_volume_A3": 15.6}, "nearest_atom_to_that_site_now_A": 2.28, "Cu_to_that_A": 2.62, "over_the_lowest_form_eV": {"r²SCAN": 0.55}}, {"form": "E", "Cu": {"height_A": 0.09, "neighbours_A": {"W": [2.52, 2.53, 2.56, 2.62, 2.66, 2.7, 2.78, 2.87, 2.97, 3.04]}, "next_atom_beyond_those_A": 4.16, "Voronoi_volume_A3": 15.6, "from_the_nearest_W_site_A": 0.09, "Bader_charge_e": -0.62}, "emptiest_W_site_before_it_was_emptied": {"height_A": 1.45, "neighbours_A": {"W": [2.68, 2.68, 2.69, 2.69, 2.7, 2.7, 2.76, 2.84, 3.11, 3.18, 3.18, 3.28, 3.28]}, "next_atom_beyond_those_A": 4.38, "Voronoi_volume_A3": 16.1}, "nearest_atom_to_that_site_now_A": 2.55, "Cu_to_that_A": 2.65, "over_the_lowest_form_eV": {"r²SCAN": 0.59}}, {"form": "F", "Cu": {"height_A": 1.37, "neighbours_A": {"W": [2.68, 2.68, 2.69, 2.74, 2.85, 2.85, 2.88, 3.04, 3.04, 3.27]}, "next_atom_beyond_those_A": 3.7, "Voronoi_volume_A3": 18.5, "from_the_nearest_W_site_A": 0.98, "Bader_charge_e": -0.3}, "emptiest_W_site_before_it_was_emptied": {"height_A": 2.12, "neighbours_A": {"W": [2.63, 2.68, 2.72, 2.75, 2.75, 2.8, 2.89, 2.89, 3.13, 3.13, 3.17, 3.18, 3.18]}, "next_atom_beyond_those_A": 4.14, "Voronoi_volume_A3": 16.4}, "nearest_atom_to_that_site_now_A": 1.78, "Cu_to_that_A": 1.79, "host_atoms_well_off_their_sites": 1, "over_the_lowest_form_eV": {"r²SCAN": 1.14}}, {"form": "G", "Cu": {"height_A": 2.16, "neighbours_A": {"W": [2.6, 2.6, 2.63, 2.72, 2.73, 2.9, 2.94, 2.94, 2.99, 2.99, 3.12, 3.24, 3.24]}, "next_atom_beyond_those_A": 4.14, "Voronoi_volume_A3": 16.0, "from_the_nearest_W_site_A": 0.08, "Bader_charge_e": -0.34}, "emptiest_W_site_before_it_was_emptied": {"height_A": 1.45, "neighbours_A": {"W": [2.68, 2.68, 2.69, 2.69, 2.7, 2.7, 2.76, 2.84, 3.11, 3.18, 3.18, 3.28, 3.28]}, "next_atom_beyond_those_A": 4.38, "Voronoi_volume_A3": 16.1}, "nearest_atom_to_that_site_now_A": 1.66, "Cu_to_that_A": 2.62, "host_atoms_well_off_their_sites": 1, "over_the_lowest_form_eV": {"r²SCAN": 2.25}}], "lowest_form_over_the_lowest_state_of_Cu_here_eV": {"r²SCAN": 1.82, "PBEsol": 1.75, "RPBE": 1.68}, "main_hops": [{"hop": 1, "between_forms": ["E", "D"], "atoms_that_move_A": [["Cu", 2.58]], "Cu_at_the_top": {"height_A": 0.77, "neighbours_A": {"W": [2.41, 2.47, 2.52, 2.73, 2.74]}, "next_atom_beyond_those_A": 3.12, "Voronoi_volume_A3": 17.8, "Bader_charge_e": -0.43}, "top_over_its_two_ends_eV": {"r²SCAN": [1.08, 1.11]}, "top_over_the_lowest_form_eV": {"r²SCAN": 1.66}}, {"hop": 2, "between_forms": ["C", "B"], "atoms_that_move_A": [["W", 2.43], ["W", 1.32]], "W_at_the_top": {"height_A": 0.68, "neighbours_A": {"W": [2.44, 2.52, 2.66, 2.77, 2.85, 3.01]}, "next_atom_beyond_those_A": 3.19, "Voronoi_volume_A3": 18.8, "Bader_charge_e": -0.12}, "top_over_its_two_ends_eV": {"r²SCAN": [1.75, 1.83]}, "top_over_the_lowest_form_eV": {"r²SCAN": 2.05}}, {"hop": 3, "between_forms": ["G", "F"], "atoms_that_move_A": [["Cu", 1.74], ["W", 1.54]], "Cu_at_the_top": {"height_A": 1.96, "neighbours_A": {"W": [2.62, 2.63, 2.85, 2.85, 2.85, 2.86, 2.88, 2.88, 2.96, 3.21]}, "next_atom_beyond_those_A": 3.4, "Voronoi_volume_A3": 17.8, "Bader_charge_e": -0.25}, "top_over_its_two_ends_eV": {"r²SCAN": [0.43, 1.53]}, "top_over_the_lowest_form_eV": {"r²SCAN": 2.67}}], "lowest_route_along_[1-10]": {"hops_in_a_repeat": 10, "repeat_A": {"[1-10]": 4.48, "[22-1]": 0.0}, "highest_hop": 2, "migration_barrier_eV": {"r²SCAN": 2.05, "PBEsol": 1.99, "RPBE": 1.93}}, "lowest_route_along_[22-1]": {"hops_in_a_repeat": 18, "repeat_A": {"[1-10]": 2.24, "[22-1]": 4.75}, "highest_hop": 3, "migration_barrier_eV": {"r²SCAN": 2.67, "PBEsol": 2.53, "RPBE": 2.28}}}, {"defect": "Cu as an interstitial, or on a site beside an interstitial W atom", "searched": {"PET-MAD": {"starts": 194, "forms": 87, "paths": 1654}, "r²SCAN": {"forms": 23, "paths": 21, "further_tops_looked_at": 156}}, "forms": [{"form": "A", "Cu": {"height_A": 0.07, "neighbours_A": {"W": [2.39, 2.47, 2.47, 2.48, 2.48, 2.52, 2.74, 3.04]}, "next_atom_beyond_those_A": 3.41, "Voronoi_volume_A3": 14.4, "from_the_nearest_W_site_A": 1.59, "Bader_charge_e": -0.62}, "host_atoms_well_off_their_sites": 1, "over_the_lowest_form_eV": {"r²SCAN": 0.0}}, {"form": "B", "Cu": {"height_A": 0.07, "neighbours_A": {"W": [2.39, 2.47, 2.47, 2.47, 2.48, 2.52, 2.74, 3.05]}, "next_atom_beyond_those_A": 3.41, "Voronoi_volume_A3": 14.4, "from_the_nearest_W_site_A": 1.59, "Bader_charge_e": -0.62}, "host_atoms_well_off_their_sites": 1, "over_the_lowest_form_eV": {"r²SCAN": 0.03}}, {"form": "C", "Cu": {"height_A": 0.06, "neighbours_A": {"W": [2.4, 2.47, 2.47, 2.48, 2.48, 2.52, 2.74]}, "next_atom_beyond_those_A": 3.06, "Voronoi_volume_A3": 14.4, "from_the_nearest_W_site_A": 1.59, "Bader_charge_e": -0.62}, "host_atoms_well_off_their_sites": 1, "over_the_lowest_form_eV": {"r²SCAN": 0.04}}, {"form": "D", "Cu": {"height_A": 0.08, "neighbours_A": {"W": [2.39, 2.46, 2.46, 2.48, 2.49, 2.52, 2.74]}, "next_atom_beyond_those_A": 3.06, "Voronoi_volume_A3": 14.4, "from_the_nearest_W_site_A": 1.58, "Bader_charge_e": -0.62}, "host_atoms_well_off_their_sites": 1, "over_the_lowest_form_eV": {"r²SCAN": 0.05}}, {"form": "E", "Cu": {"height_A": 1.4, "neighbours_A": {"W": [2.26, 2.34, 2.51, 2.51, 2.58, 2.66, 2.83]}, "next_atom_beyond_those_A": 3.02, "Voronoi_volume_A3": 14.2, "from_the_nearest_W_site_A": 1.05, "Bader_charge_e": -0.63}, "W_atom_farthest_off_a_site": {"height_A": 0.85, "neighbours_A": {"Cu": [2.26], "W": [2.56, 2.64, 2.64, 2.74, 2.76, 2.93]}, "next_atom_beyond_those_A": 3.13, "Voronoi_volume_A3": 16.0, "from_the_nearest_W_site_A": 1.21}, "Cu_to_that_A": 2.26, "host_atoms_well_off_their_sites": 1, "over_the_lowest_form_eV": {"r²SCAN": 0.97}}, {"form": "F", "Cu": {"height_A": 1.68, "neighbours_A": {"W": [2.44, 2.47, 2.65, 2.68, 2.68, 2.74, 2.74, 2.89, 2.89, 2.94, 3.0, 3.01]}, "next_atom_beyond_those_A": 3.86, "Voronoi_volume_A3": 14.4, "from_the_nearest_W_site_A": 0.45, "Bader_charge_e": -0.42}, "W_atom_farthest_off_a_site": {"height_A": 0.12, "neighbours_A": {"Cu": [2.47], "W": [2.53, 2.58, 2.62, 2.7, 2.7, 2.85, 2.9, 2.91]}, "next_atom_beyond_those_A": 3.4, "Voronoi_volume_A3": 15.5, "from_the_nearest_W_site_A": 1.7}, "Cu_to_that_A": 2.47, "host_atoms_well_off_their_sites": 2, "over_the_lowest_form_eV": {"r²SCAN": 2.14}}, {"form": "G", "Cu": {"height_A": 1.32, "neighbours_A": {"W": [2.45, 2.57, 2.61, 2.7, 2.7, 2.73, 2.73, 2.9, 2.91, 3.09, 3.15]}, "next_atom_beyond_those_A": 3.63, "Voronoi_volume_A3": 15.2, "from_the_nearest_W_site_A": 0.46, "Bader_charge_e": -0.46}, "W_atom_farthest_off_a_site": {"height_A": 1.0, "neighbours_A": {"W": [2.36, 2.48, 2.61, 2.61, 2.64, 2.77, 2.85]}, "next_atom_beyond_those_A": 3.08, "Voronoi_volume_A3": 15.7, "from_the_nearest_W_site_A": 1.35}, "Cu_to_that_A": 3.88, "host_atoms_well_off_their_sites": 2, "over_the_lowest_form_eV": {"r²SCAN": 2.62}}], "lowest_form_over_the_lowest_state_of_Cu_here_eV": {"r²SCAN": 0.3, "PBEsol": 0.3, "RPBE": 0.25}, "main_hops": [{"hop": 1, "between_forms": ["E", "D"], "atoms_that_move_A": [["Cu", 2.03], ["W", 1.25]], "Cu_at_the_top": {"height_A": 0.96, "neighbours_A": {"W": [2.25, 2.32, 2.54, 2.58, 2.71, 2.81]}, "next_atom_beyond_those_A": 2.92, "Voronoi_volume_A3": 15.1, "Bader_charge_e": -0.47}, "top_over_its_two_ends_eV": {"r²SCAN": [0.68, 1.59]}, "top_over_the_lowest_form_eV": {"r²SCAN": 1.65}}, {"hop": 2, "between_forms": ["G", "C"], "atoms_that_move_A": [["W", 2.1], ["Cu", 2.0], ["W", 1.38], ["W", 0.97]], "Cu_at_the_top": {"height_A": 1.16, "neighbours_A": {"W": [2.4, 2.5, 2.55, 2.74, 2.74, 2.75, 2.76, 2.82, 2.84]}, "next_atom_beyond_those_A": 3.22, "Voronoi_volume_A3": 15.1, "Bader_charge_e": -0.51}, "top_over_its_two_ends_eV": {"r²SCAN": [0.08, 2.66]}, "top_over_the_lowest_form_eV": {"r²SCAN": 2.7}}, {"hop": 3, "between_forms": ["G", "F"], "atoms_that_move_A": [["W", 1.67], ["W", 1.63], ["W", 0.96], ["Cu", 0.9]], "Cu_at_the_top": {"height_A": 1.62, "neighbours_A": {"W": [2.64, 2.66, 2.66, 2.68, 2.68, 2.69, 2.75, 2.75, 2.93, 3.14, 3.14, 3.33, 3.33, 3.34]}, "next_atom_beyond_those_A": 4.29, "Voronoi_volume_A3": 15.3, "Bader_charge_e": -0.34}, "top_over_its_two_ends_eV": {"r²SCAN": [1.03, 1.52]}, "top_over_the_lowest_form_eV": {"r²SCAN": 3.66}}], "lowest_route_along_[1-10]": {"hops_in_a_repeat": 3, "repeat_A": {"[1-10]": 4.48, "[22-1]": 0.0}, "highest_hop": 1, "migration_barrier_eV": {"r²SCAN": 1.65, "PBEsol": 1.62, "RPBE": 1.58}}, "lowest_route_along_[22-1]": {"hops_in_a_repeat": 6, "repeat_A": {"[1-10]": 2.24, "[22-1]": 4.75}, "highest_hop": 3, "migration_barrier_eV": {"r²SCAN": 3.66, "PBEsol": 3.49, "RPBE": 3.39}}}], "result": {"in the perfect crystal": {"carried_in_r²SCAN_by": "Cu in place of W, with one W vacancy", "activation_energy_eV": {"r²SCAN": 5.3, "PBEsol": 5.01, "RPBE": 4.75}}, "along [1-10]": {"carried_in_r²SCAN_by": "Cu as an interstitial, or on a site beside an interstitial W atom", "activation_energy_eV": {"r²SCAN": 1.95, "PBEsol": 1.92, "RPBE": 1.82}}, "along [22-1]": {"carried_in_r²SCAN_by": "Cu as an interstitial, or on a site beside an interstitial W atom", "activation_energy_eV": {"r²SCAN": 3.96, "PBEsol": 3.79, "RPBE": 3.64}}, "segregation_energy_eV_negative_if_bound": {"r²SCAN": -1.25, "PBEsol": -1.17, "RPBE": -1.02}, "easiest_top_over_the_lowest_state_in_the_perfect_crystal_eV": {"r²SCAN": 0.69, "PBEsol": 0.75, "RPBE": 0.8}, "easiest_direction_less_the_perfect_crystal_eV": {"r²SCAN": -3.35, "PBEsol": -3.09, "RPBE": -2.93}, "agreement": "The methods agree on the sign. In r²SCAN, PBEsol and RPBE the activation energy is lower along the boundary. They span 0.42 eV, or 13% of the largest.", "with_the_segregation_energy_counted": {"about": "That difference plus the segregation energy is the change in the activation energy of the flux of Cu, while it's dilute and in equilibrium with the perfect crystal. A strongly bound one soon fills its sites, and then gains less.", "easiest_direction_less_the_perfect_crystal_eV": {"r²SCAN": -4.61, "PBEsol": -4.26, "RPBE": -3.96}, "agreement": "The methods agree on the sign. In r²SCAN, PBEsol and RPBE that flux has a lower activation energy along the boundary. They span 0.65 eV, or 14% of the largest."}, "log10_rates": {"about": "The common logarithm of (kT/h) exp(−E/kT), per second, with that activation energy as E. The prefactor is assumed, and entropies and correlation are left out, so it may be off by a few powers of ten.", "at_100_C": {"easiest direction": {"r²SCAN": -13.4, "PBEsol": -13.0, "RPBE": -11.7, "spread": 1.7}, "perfect crystal": {"r²SCAN": -58.7, "PBEsol": -54.8, "RPBE": -51.3, "spread": 7.4}}, "at_400_C": {"easiest direction": {"r²SCAN": -1.5, "PBEsol": -1.2, "RPBE": -0.5, "spread": 1.0}, "perfect crystal": {"r²SCAN": -26.5, "PBEsol": -24.4, "RPBE": -22.4, "spread": 4.1}}}}, "structures": {"of": "Cu as an interstitial, or on a site beside an interstitial W atom, at the boundary, relaxed in r²SCAN", "cell_A": [[8.9633, 0.0, 0.0], [0.0, 9.507, 0.0], [0.0, 0.0, 26.0919]], "boundary_at_z_A": 13.05, "symbols": "W W W W W W W W W W W W W W W W W W W W W W W W W W W W W W W W W W W W W W W W W W W W W W W W W W W W W W W W W W W W W W W W W W W W W W W W W W W W W W W W W W W W W W W W W W W W W W W W W W W W W W W W W W W W W W W W W W W W W W W W W W W W W W W W W W W W W W W W Cu", "lowest_form_A": [[-1.12, 2.42, 0.05], [1.12, 4.51, 0.35], [1.12, 1.89, 1.45], [1.12, 1.8, 24.79], [3.36, 2.42, 0.05], [5.6, 4.51, 0.35], [5.6, 1.89, 1.45], [5.6, 1.8, 24.79], [1.12, 7.17, 0.05], [3.36, 9.26, 0.35], [3.36, 6.64, 1.45], [3.36, 6.55, 24.79], [5.6, 7.17, 0.05], [7.84, 9.26, 0.35], [7.84, 6.64, 1.45], [7.84, 6.55, 24.79], [-1.12, 4.04, 2.11], [3.36, 1.34, 2.85], [1.12, 3.48, 3.59], [1.12, 0.82, 4.35], [-1.12, 2.94, 5.07], [3.36, 0.3, 5.82], [1.12, 2.41, 6.58], [-1.12, 4.52, 7.32], [3.35, 1.89, 8.04], [1.12, 4.01, 8.8], [1.11, 1.35, 9.56], [-1.13, 3.48, 10.33], [3.39, 0.8, 10.91], [1.11, 2.96, 11.73], [3.36, 2.36, 13.11], [1.12, 2.88, 14.52], [3.4, 0.76, 15.31], [-1.12, 3.42, 15.93], [1.12, 1.29, 16.7], [1.12, 3.95, 17.44], [3.36, 1.83, 18.2], [-1.11, 4.46, 18.91], [1.12, 2.35, 19.67], [3.36, 0.23, 20.42], [-1.12, 2.87, 21.15], [1.12, 0.74, 21.88], [1.12, 3.4, 22.65], [3.36, 1.26, 23.41], [-1.12, 3.98, 24.08], [3.36, 4.04, 2.11], [7.84, 1.34, 2.86], [5.6, 3.48, 3.59], [5.6, 0.82, 4.35], [3.36, 2.94, 5.07], [7.84, 0.3, 5.82], [5.6, 2.41, 6.57], [3.35, 4.52, 7.31], [7.84, 1.89, 8.04], [5.6, 4.01, 8.79], [5.59, 1.36, 9.53], [3.35, 3.48, 10.32], [7.77, 0.8, 10.95], [5.57, 2.95, 11.72], [7.82, 2.4, 13.11], [5.67, 0.21, 13.4], [5.58, 2.89, 14.51], [7.79, 0.76, 15.26], [3.36, 3.42, 15.94], [5.6, 1.3, 16.7], [5.6, 3.94, 17.44], [7.84, 1.83, 18.19], [3.36, 4.46, 18.92], [5.61, 2.35, 19.67], [7.85, 0.23, 20.42], [3.36, 2.87, 21.16], [5.6, 0.74, 21.88], [5.6, 3.4, 22.65], [7.84, 1.27, 23.41], [3.36, 3.98, 24.08], [1.12, 8.8, 2.11], [5.6, 6.1, 2.85], [3.36, 8.23, 3.59], [3.36, 5.57, 4.35], [1.12, 7.69, 5.08], [5.6, 5.05, 5.82], [3.36, 7.16, 6.57], [1.12, 9.28, 7.32], [5.6, 6.64, 8.05], [3.36, 8.75, 8.78], [3.36, 6.08, 9.53], [1.12, 8.22, 10.33], [5.61, 5.51, 10.99], [3.42, 7.59, 11.66], [5.61, 7.06, 13.09], [3.36, 5.0, 13.44], [3.41, 7.58, 14.55], [5.61, 5.47, 15.2], [1.13, 8.18, 15.91], [3.36, 6.02, 16.69], [3.37, 8.69, 17.45], [5.61, 6.57, 18.17], [1.12, 9.21, 18.92], [3.36, 7.1, 19.67], [5.6, 4.99, 20.41], [1.12, 7.62, 21.15], [3.36, 5.5, 21.88], [3.36, 8.16, 22.65], [5.6, 6.02, 23.41], [1.12, 8.73, 24.08], [5.6, 8.79, 2.11], [10.08, 6.1, 2.85], [7.84, 8.23, 3.59], [7.84, 5.57, 4.35], [5.6, 7.69, 5.07], [10.08, 5.05, 5.82], [7.84, 7.16, 6.57], [5.6, 9.27, 7.31], [10.08, 6.64, 8.06], [7.84, 8.75, 8.79], [7.84, 6.08, 9.55], [5.61, 8.22, 10.3], [10.08, 5.53, 11.03], [7.83, 7.66, 11.71], [10.13, 7.14, 13.1], [7.86, 5.07, 13.43], [7.85, 7.62, 14.52], [10.09, 5.48, 15.16], [5.61, 8.16, 15.94], [7.85, 6.03, 16.68], [7.85, 8.68, 17.45], [10.09, 6.57, 18.16], [5.6, 9.21, 18.92], [7.85, 7.1, 19.67], [10.08, 4.99, 20.41], [5.6, 7.62, 21.15], [7.84, 5.5, 21.88], [7.84, 8.16, 22.65], [10.08, 6.02, 23.41], [5.6, 8.73, 24.08], [0.28, 0.22, 13.1], [2.66, -0.06, 13.11]], "top_of_the_easiest_route_A": [[-1.12, 2.42, 0.05], [1.12, 4.51, 0.35], [1.12, 1.89, 1.45], [1.12, 1.8, 24.79], [3.36, 2.42, 0.05], [5.6, 4.51, 0.35], [5.6, 1.89, 1.45], [5.6, 1.8, 24.79], [1.12, 7.17, 0.05], [3.36, 9.26, 0.35], [3.36, 6.64, 1.45], [3.36, 6.55, 24.79], [5.6, 7.17, 0.05], [7.84, 9.26, 0.35], [7.84, 6.64, 1.45], [7.84, 6.55, 24.79], [-1.14, 4.04, 2.11], [3.34, 1.35, 2.85], [1.09, 3.48, 3.59], [1.08, 0.82, 4.35], [-1.17, 2.95, 5.08], [3.31, 0.31, 5.82], [1.06, 2.42, 6.57], [-1.19, 4.54, 7.32], [3.28, 1.9, 8.05], [1.03, 4.03, 8.8], [1.05, 1.37, 9.57], [-1.23, 3.46, 10.28], [3.27, 0.79, 11.0], [1.07, 2.97, 11.75], [3.35, 2.33, 13.09], [1.15, 0.2, 13.38], [1.23, 2.82, 14.55], [3.44, 0.72, 15.19], [-1.03, 3.36, 15.99], [1.21, 1.26, 16.68], [1.23, 3.92, 17.48], [3.44, 1.8, 18.17], [-1.04, 4.44, 18.93], [1.19, 2.33, 19.67], [3.42, 0.22, 20.41], [-1.07, 2.85, 21.15], [1.17, 0.73, 21.89], [1.16, 3.4, 22.65], [3.38, 1.26, 23.41], [-1.1, 3.97, 24.08], [3.34, 4.04, 2.11], [7.82, 1.35, 2.85], [5.57, 3.48, 3.59], [5.56, 0.82, 4.35], [3.31, 2.95, 5.07], [7.79, 0.31, 5.82], [5.54, 2.42, 6.56], [3.28, 4.53, 7.3], [7.78, 1.9, 8.05], [5.5, 4.0, 8.75], [5.52, 1.35, 9.53], [3.26, 3.5, 10.32], [7.79, 0.82, 11.02], [5.52, 2.87, 11.7], [7.88, 2.35, 13.13], [5.67, 0.3, 13.48], [5.67, 2.88, 14.49], [7.93, 0.7, 15.17], [3.48, 3.38, 15.94], [5.69, 1.26, 16.68], [5.69, 3.92, 17.44], [7.92, 1.79, 18.18], [3.45, 4.44, 18.93], [5.67, 2.33, 19.67], [7.9, 0.22, 20.41], [3.42, 2.85, 21.15], [5.65, 0.73, 21.88], [5.64, 3.4, 22.65], [7.86, 1.26, 23.41], [3.38, 3.97, 24.08], [1.1, 8.8, 2.11], [5.58, 6.1, 2.85], [3.33, 8.24, 3.59], [3.32, 5.58, 4.35], [1.07, 7.7, 5.08], [5.54, 5.07, 5.82], [3.29, 7.19, 6.56], [1.05, 9.29, 7.33], [5.51, 6.66, 8.04], [3.27, 8.79, 8.79], [3.2, 6.14, 9.51], [1.03, 8.26, 10.34], [5.31, 5.6, 10.87], [3.26, 7.71, 11.72], [5.57, 7.17, 13.1], [3.5, 4.98, 13.42], [3.41, 7.65, 14.5], [5.7, 5.49, 15.19], [1.21, 8.16, 15.95], [3.51, 6.04, 16.71], [3.45, 8.68, 17.44], [5.7, 6.56, 18.18], [1.19, 9.19, 18.92], [3.43, 7.09, 19.67], [5.67, 4.97, 20.42], [1.17, 7.61, 21.16], [3.41, 5.49, 21.88], [3.4, 8.15, 22.65], [5.62, 6.01, 23.41], [1.14, 8.73, 24.08], [5.58, 8.8, 2.1], [10.06, 6.1, 2.85], [7.81, 8.24, 3.59], [7.8, 5.58, 4.35], [5.55, 7.7, 5.07], [10.02, 5.07, 5.82], [7.77, 7.18, 6.57], [5.53, 9.29, 7.32], [9.99, 6.66, 8.05], [7.77, 8.78, 8.8], [7.73, 6.13, 9.56], [5.51, 8.29, 10.32], [9.98, 5.55, 10.99], [7.77, 7.75, 11.74], [10.09, 7.04, 13.13], [7.09, 5.06, 12.39], [7.9, 7.58, 14.52], [10.38, 5.52, 15.36], [5.69, 8.16, 15.92], [7.95, 6.0, 16.69], [7.93, 8.67, 17.44], [10.17, 6.57, 18.21], [5.68, 9.2, 18.91], [7.91, 7.08, 19.67], [10.14, 4.97, 20.42], [5.65, 7.61, 21.15], [7.89, 5.49, 21.89], [7.88, 8.15, 22.65], [10.11, 6.01, 23.41], [5.62, 8.73, 24.08], [-0.33, 4.8, 14.01]]}, "run_times": ["search for forms and paths on the learned potential PET-MAD, 49 runs (127 to 137 atoms): 2 to 1,783 s each on 8 vCPUs (AMD EPYC, AMD EPYC 9755, Intel Xeon).", "search for forms and paths on the learned potential PET-MAD, 3 runs (135 to 137 atoms): 69 to 3,719 s each on 16 vCPUs (AMD EPYC 9755, Intel Xeon).", "force constants on the learned potential PET-MAD, from which DFT's optimiser starts, 31 runs (135 to 137 atoms): 28 to 175 s each on 8 vCPUs (AMD EPYC, AMD EPYC 9755, Intel Xeon).", "r²SCAN relaxations of forms, paths and saddles in the DFT code, 49 runs (135 to 137 atoms): 10 to 211 s each on one H100.", "r²SCAN single point, with a search for lower electronic states, in the DFT code, 28 runs (127 to 137 atoms): 34 to 54 s each on one H100.", "PBEsol stresses of the perfect crystal, for its lattice, in the DFT code (1 atoms): 4 s on 16 vCPUs (AMD EPYC).", "PBEsol single point, with a search for lower electronic states, in the DFT code, 11 runs (127 to 137 atoms): 16 to 30 s each on one H100.", "RPBE stresses of the perfect crystal, for its lattice, in the DFT code (1 atoms): 5 s on 16 vCPUs (AMD EPYC).", "RPBE single point, with a search for lower electronic states, in the DFT code, 11 runs (127 to 137 atoms): 16 to 28 s each on one H100.", "PBEsol single point, with a search for lower electronic states, in the DFT code, 2 runs (128 to 136 atoms): 95 to 303 s each on 16 vCPUs (AMD EPYC).", "RPBE single point, with a search for lower electronic states, in the DFT code, 2 runs (128 to 136 atoms): 134 to 311 s each on 16 vCPUs (AMD EPYC).", "r²SCAN relaxations of forms, paths and saddles in the DFT code, 6 runs (127 to 128 atoms): 354 to 1,187 s each on 8 vCPUs (AMD EPYC 9755)."]}